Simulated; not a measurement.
{"formula": "Li3PdPu2Se6", "space_group": "C2/m", "property": "orbital make-up of the electronic states", "method": {"name": "r²SCAN, with Löwdin's projections of the states", "program": "our DFT code", "known_error": "In our tests on 61 crystals, our DFT code and VASP agreed within 0.05 eV on a centre and 1 point on a share nine times in ten, but another choice of orbitals often changes a share by 10 to 60% of itself, and typically moves a centre by 0.1 eV, or by 0.3 for an early metal's d and 0.7 for a metal's p."}, "notes": ["Our DFT code projects the states on free atoms' orbitals, made orthogonal by Löwdin's method, and our own script averages over energy, so counts and shares are approximate.", "A shell's centre is the mean energy of the middle 80% of its filled states, over all its element's atoms, and its marks are the means around their 10% and 90% points. Its count includes its share of the bonds, so a formally empty shell has one too.", "Energies are from the Fermi level, and states are counted down to −12 eV, or −17 for Pu 6d and Se 4p. A shell may have gaps between its marks, so its centre is a mean and needn't be a level. Weight in a distant band can pull a mark far out, and the centre too.", "In reality the 5f states of Pu are much changed by spin–orbit coupling and by correlation, which are left out, so their figures are only a rough guide.", "Densities of states are of both spins, and are converged to about 5%, except beside narrow peaks and in dips. Those at the Fermi level are averaged over about 0.1 eV, so beside a steep edge they take in its tail.", "The rest of the states lies in shells that aren't named, such as most elements' outer s, or in no orbital, as between the atoms. Most metals' empty p shells aren't projected on, so their neighbours' counts and shares take in part of that weight.", "The d shell of Pu is wide enough to take in part of the neighbours' states, so its weight in the filled states and at the Fermi level can be too high.", "These states are calculated without spin–orbit coupling, which would split Se 4p.", "The remaining notes are on the crystal's structure and ground state.", "A partly filled 5f shell has several states in r²SCAN, and a calculation can end in one that is up to 0.1 eV per atom above the lowest, with another gap and another ranking of the magnetic orders.", "r²SCAN puts the filled 5f levels of plutonium too high and the empty ones too low, which can close a gap.", "r²SCAN can give a metal moments that are too large, or that the real one lacks, and can choose the wrong order."], "caution": "The crystal's structure or ground state is in some doubt; see the notes after the results.", "structure": {"cell": {"a": 6.98, "b": 11.943, "c": 6.825, "beta": 109.34}, "sites": [["Li", "2a", 0, 0, 0], ["Li", "4g", 0, 0.3441, 0], ["Pd", "2d", 0, 0.5, 0.5], ["Pu", "4h", 0, 0.1713, 0.5], ["Se", "4i", 0.2791, 0, 0.7311], ["Se", "8j", 0.2445, 0.3449, 0.7599]], "relaxed_in": "r²SCAN", "starting_structure": "a calculated one from the Alexandria database"}, "values": {"filled_shells": {"Pd 4d": {"electrons_per_atom": 8.9, "centre_eV": -3.25, "lower_mark_eV": -4.5, "upper_mark_eV": -1.5}, "Pu 6d": {"electrons_per_atom": 2.1, "centre_eV": null, "lower_mark_eV": null, "upper_mark_eV": -1.7}, "Pu 5f": {"electrons_per_atom": 5.3, "centre_eV": -0.78, "lower_mark_eV": -2.0, "upper_mark_eV": -0.3}, "Se 4p": {"electrons_per_atom": 4.6, "centre_eV": -2.73, "lower_mark_eV": -4.4, "upper_mark_eV": -1.2}}, "states_at_the_fermi_level_per_eV_per_atom": 0.13, "mean_states_per_eV_per_atom_in_ranges_from_the_fermi_level": {"−1.5 to 0 eV": 0.75, "−0.3 to 0 eV": 0.75, "0 to 0.3 eV": 0.24, "0 to 1.5 eV": 0.39}, "shares_at_the_fermi_level_percent": {"Se 4p": 43, "Pu 5f": 30, "Pd 4d": 18, "Pu 6d": 4, "the rest": 5}, "states_at_the_fermi_level_per_eV_per_atom_of_its_element": {"Pd 4d": 0.27, "Pu 6d": 0.03, "Pu 5f": 0.23, "Se 4p": 0.11}}, "ground_state": {"method": "r²SCAN", "program": "our DFT code", "energy_above_hull_meV_per_atom": 75, "magnetic_order": "antiferromagnetic"}, "notes_on_the_results": {"notes": ["Part of Pu 6d lies far down, among the s bands, which pull its lower mark down to −12.9 eV, and can pull its centre too, which comes out at −4.75 eV, so neither is given as a value.", "Within 1.5 eV of the Fermi level the density of states, per eV and atom and averaged over about 0.1 eV, is highest (1.35) at −0.30 eV. It stays above half of that from −0.62 to −0.18 eV. Within 1.5 eV of the Fermi level it is lowest (0.000) at the upper end of that range.", "The remaining notes are on the crystal's structure and ground state.", "The ground state's moments on plutonium are the spins alone, without the orbital moments that spin–orbit coupling brings. The real moments on plutonium, and their order, may be quite different, or they may vanish.", "The ground state's bands, in r²SCAN, touch or overlap only slightly, and that functional can close a real gap.", "Spin–orbit coupling takes the ground state's density of states at the Fermi level from 0.13 to 0.33 per eV per atom."]}, "run_times": {"this_property": ["Our DFT code, r²SCAN single point with density of states (24 atoms, 80 k-points, 640-point k-mesh for the density of states, spin-polarised): 9.2 min on 16 vCPUs (Intel Xeon)."]}}